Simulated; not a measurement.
{"formula": "Ba2AgSn7", "space_group": "P-4m2", "property": "optical response and colour of a metal", "method": {"name": "r²SCAN", "program": "dft", "known_error": "In our tests on 21 metals, its reflectance near 633 nm missed the measured one by 4 percentage points in the median, but by 19 to 28 in copper, TiN and AuAl₂, and in an earlier test by 38 in VN."}, "notes": ["The spectrum is that of independent particles, without local fields or spin–orbit coupling. The free electrons' damping isn't calculated, but taken as 0.1 eV. The transitions between bands are smeared by 0.1 eV, and their lifetimes, which would smooth peaks and dips, are left out.", "A reflectance is a flat surface's at normal incidence, and the colour is that of its mirror reflection in daylight. They and ε are means over polarisations. The film is free-standing and has that mean ε, and the sunlight is AM1.5G. The sphere is far smaller than the wavelength, and a value for a range is a mean over photon energy. The dip is the lowest clear local minimum from 390 to 750 nm, and its place is only rough.", "The lowest plasmon is taken as the first energy at which ε₁ rises through zero with an ε₂ under 2, or under 5 if that zero is sharp. The strongest peak of energy loss can lie far higher. Over 8 eV ε₁ often grazes zero, so the plasmon can be many eV wide, and another zero could have counted. Its energy hasn't been tested against measurement.", "The remaining notes are on the crystal's structure and ground state.", "r²SCAN puts grey tin, the reference for Sn, about 0.1 eV per atom too far below white tin, the metal (against the real difference in Mehl et al., arXiv:2010.07168). So a metal's formation energy can be about 0.1 eV too high for each Sn atom, as our fit to measured intermetallics also finds, with a wide scatter. That changes its energy above the hull only where elemental Sn is a competing phase."], "caution": "The crystal's structure or ground state is in some doubt; see the notes after the results.", "structure": {"cell": {"a": 5.43, "c": 10.64}, "sites": [["Ba", "2g", 0, 0.5, 0.2407], ["Ag", "1a", 0, 0, 0], ["Sn", "1b", 0.5, 0.5, 0], ["Sn", "1c", 0.5, 0.5, 0.5], ["Sn", "1d", 0, 0, 0.5], ["Sn", "2g", 0, 0.5, 0.6142], ["Sn", "2g", 0, 0.5, 0.8849]], "relaxed_in": "r²SCAN", "starting_structure": "a calculated one from the Alexandria database"}, "values": {"unscreened_plasma_energy_of_free_electrons_eV": 4.51, "least_unscreened_plasma_energy_over_polarisations_eV": 1.08, "polarisation_of_plasmon_and_onset": "across c", "lowest_plasmon_eV": 10.9, "interband_onset_eV": null, "reflectance_percent": {"450 nm": 59, "550 nm": 60, "633 nm": 62, "650 nm": 62}, "permittivity_at_633_nm": {"ε1": -4.6, "ε2": 23}, "dip_in_reflectance": {"wavelength_nm": 480, "reflectance_percent": 58}, "interband_ε2": {"0.5 eV": 31, "0.75 eV": 26, "1 eV": 26, "1.25 eV": 31, "1.5 eV": 28, "2 eV": 22, "3 eV": 16, "5 eV": 5.2}, "plasmonic_quality_−ε1/ε2_at_633_nm": 0.2, "colour_CIELAB": {"L*": 82, "a*": 1, "b*": 1, "C*": 2}, "sunlight_absorbed_by_an_opaque_piece_percent": 38, "daylight_through_a_10_nm_film_percent": 22, "width_of_hyperbolic_range_eV": 0.35, "absorption_of_a_small_sphere_in_water_um2_per_um3": {"400 to 700 nm": 13, "700 to 1350 nm": 3.8}, "mean_interband_ε2_from_800_to_2500_nm": 28}, "ground_state": {"method": "r²SCAN", "program": "dft", "energy_above_hull_meV_per_atom": 101, "magnetic_order": "none"}, "notes_on_the_results": {"notes": ["The free electrons' plasma energy is 4.51 eV (5.5 across c and 1.1 along c). The plasmon is given for light polarised across c, where the crystal conducts best. With the transitions between bands, the lowest plasmon lies at 10.90 eV, where that polarisation's ε₁ rises through zero and ε₂, with the free electrons' part, is 0.47.", "For light polarised across c, the ε₂ of the transitions between bands is already over 1 at 0.3 eV, the lowest energy that is looked at, so no onset is given. A clear window, in which it stays under 1 just above the plasmon, is looked for only where the plasmon lies under 5 eV.", "At 633 nm, by axis, ε is −11 + 23i across c and 9.0 + 24i along c. Depending on the polarisation, it reflects 67% across c and 53% along c, a contrast of 14 points.", "The absorption of a small sphere of it in water has no strong, clear peak between 0.5 and 5 eV, but rises to 98 μm² per μm³ by 5 eV. The sphere's plasmon needs ε₁ near −3.5 and a small ε₂.", "From 0.32 eV to 0.67 eV the crystal is hyperbolic: ε₁ is negative for one polarisation and positive for another, and in both larger in size than ε₂. The loss matters least at 0.44 eV, where ε is −128 + 76i across c and 22 + 13i along c. Its lower end is set by the positive ε₁, and just beyond it ε is 15 + 16i along c. Its upper end is set by the negative ε₁, and just beyond it ε is −45 + 45i across c.", "The remaining notes are on the crystal's structure and ground state.", "The crystal's relaxation moved far from the starting structure."]}, "run_times": {"this_property": ["r²SCAN single point with independent-particle optics (10 atoms, 192 k-points, 48-point k-mesh for the optics, 166 bands, k·p interpolation between the k-points): 2.7 min on 4 vCPUs (Intel Xeon)."]}}